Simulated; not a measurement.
{"formula": "La3Ir", "space_group": "Pnma", "property": "Mössbauer parameters", "of": {"nucleus": "193Ir"}, "method": {"name": "r²SCAN", "program": "dft", "known_error": "These runs use the DFT code's usual PAW data, as the ground state did."}, "notes": ["The hyperfine field rests on the calculated magnetic order, leaves out its orbital and dipolar parts, which can be as large, and isn't given as a value. It has hardly been tested at this nucleus, and may be several times off.", "Spin–orbit coupling is left out, which can move the gradients at and beside Ir. In our tests it moved some heavy elements' by next to nothing, and Bi's in Bi₂Se₃ by over half.", "The gradients are those of the magnetic state, whose order, uneven filling of the orbitals or slight distortion can give a site a gradient or an asymmetry that the structure's symmetry forbids."], "caution": "The crystal's structure or ground state is in some doubt; see the notes after the results.", "structure": {"cell": {"a": 7.391, "b": 10.252, "c": 6.72}, "sites": [["La", "4c", 0.0483, 0.25, 0.1472], ["La", "8d", 0.1598, 0.0688, 0.6756], ["Ir", "4c", 0.3751, 0.25, 0.9345]], "relaxed_in": "r²SCAN", "starting_structure": "a calculated one from the Materials Project"}, "values": {"sites": {"Ir": {"isomer_shift_mm_per_s": 2.88, "quadrupole_splitting_mm_per_s": 4.11, "Vzz_1e21_V_per_m2": 26.6, "asymmetry": 0.1, "Vzz_axis": "at 20° to its shortest bond (to La)", "contact_hyperfine_field_T": null}}}, "ground_state": {"method": "r²SCAN", "program": "dft", "energy_above_hull_meV_per_atom": 0, "magnetic_order": "ferromagnetic"}, "notes_on_the_results": {"notes": ["The parameters are for atoms at rest. Velocities are for the γ ray of 73 keV. The splitting has the sign of eQVzz, for the ground level's tabulated quadrupole moment Q of +751 mb (Stone, IAEA, INDC(NDS)-0833, 2021).", "At Ir the calculation gives a contact hyperfine field of +18.3 T, counted as positive along the crystal's net spin moment.", "By Löwdin's projections in the DFT code, Ir's d orbitals hold 8.05 electrons, and dxy + dx²−y² − (dxz + dyz)/2 − dz² is +0.03, with z along the axis of Vzz. These counts move charge from anions to cations, so they compare only between sites with like neighbours, and to about 0.03 electron. A positive imbalance makes Vzz more positive, but uneven p orbitals, which aren't counted, often outweigh it.", "The isomer shift is against Ir metal, from the density at the nucleus by a straight line that is fitted to the measured shifts of 7 sites. So few sites make the known error itself unsure, and five of them are complex ions, which we calculated in salts of our own choice.", "The remaining notes are on the crystal's structure and ground state.", "DFT often gives a metal weak moments that the real one lacks, so this one's may not be real."]}, "run_times": {"this_property": ["r²SCAN single point with electric field gradients (16 atoms, 392 k-points, spin-polarised): 3.2 min on 16 vCPUs (Intel Xeon).", "r²SCAN single point with electric field gradients on a coarser k-mesh as a check (16 atoms, 180 k-points, spin-polarised): 3.9 min on 16 vCPUs (Intel Xeon).", "r²SCAN single point (16 atoms, 180 k-points, spin-polarised): 90 s on 16 vCPUs (AMD EPYC).", "Together these used 2.3 vCPU-hours."]}}